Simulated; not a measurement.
{"material": "H-WSeTe (Te–W–Se from the bottom) on H-WSeTe (Se–W–Te from the bottom), antiparallel", "series": ["One layer on H-WSeTe (Se–W–Te from the bottom), antiparallel, on a common lattice: the upper layer changes", "H-WSeTe (Te–W–Se from the bottom) on one layer, antiparallel, on a common lattice: the lower layer changes", "Bilayers of one compound, trigonal prismatic (H), with a centre of inversion: the compound changes"], "method": "Plane-wave PAW DFT in VASP, with static nuclei and a dipole correction, for a free-standing stack. It's relaxed in r²SCAN+rVV10 at 380 eV and 12×12 k-points, and again in each of rev-vdW-DF2, optB86b-vdW and LDA, on that method's own lattice. The lattice is the lone layer's. HSE06-D3(BJ) gives single points on the r²SCAN+rVV10 structures, at 350 eV and 9×9 k-points. Levels are generalised Kohn–Sham ones, on the mesh and the lines of symmetry, or for HSE06 on its mesh and at the main method's edges and valleys. Spin–orbit coupling is left out unless it's named, and starts with spin were tried in r²SCAN+rVV10. Each layer's type of structure is assumed, and it may never have been made in that form. The whole upper layer is shifted along the cell's long diagonal, and at each shift only its mean place in the plane is held. Each stacking keeps its symmetry, which in the hollows is threefold. Barriers and stresses are read from a Fourier series through those energies and slopes. Real bilayers switch by moving their walls, so the barrier gives no coercive field. The FFT grids are set by hand, so that compared runs share them, and VASP warns wherever one is under its accurate size.", "definitions": "In the eclipsed stacking the facing anions lie over each other, and the hollow ones are a third and two thirds of the cell's long diagonal from it. A stacking's letters are its planes' sites from the bottom, with capitals for the anions and a space between layers. Two layers are parallel if the sites run the same way from the first plane of each to its second. The binding energy is against the layers alone on the same lattice, per area of one interface, and a spacing is between the facing planes of atoms.", "known_errors": ["Against measurements, r²SCAN+rVV10's mean absolute error, as a share of their mean, is 16% for the steps of BN's and four dichalcogenides' parallel stacks of 2 to 6 layers (chiefly Wang et al., arXiv:2108.07659, and Cao et al., arXiv:2407.20303; 14 values, mostly too low; 18% in changes between like cases, with 13 of 16 the right way; mark met); 2.8% for a BN bilayer's steps up to 1.7 GPa (arXiv:2609.30491; 5 values, mostly too high; 13% in changes between like cases, with 10 of 10 the right way; mark met); 6% for the splittings at K between the layers of WSe₂ (2 values; 36% in changes between like cases, with 1 of 1 the right way; mark met); 7% for bilayers' shear modes (10 values, mostly too low; 29% in changes between like cases, with 4 of 4 the right way; mark met); 6% for their breathing modes (7 values, mostly too low; 48% in changes between like cases, with 5 of 5 the right way; mark met); 51% for a shear wall's width in WS₂ (Weston et al., arXiv:1911.12664, who don't define it; 1 value, too high; mark missed); 0.3% for hexagonal layers' lattice constants, against their bulk crystals' (11 values, mostly too high; 2.2% in changes between like cases, with 53 of 53 the right way; mark met); 1.6% for the distances between layers' middles, against their bulk crystals' (13 values, mostly too high; 3.4% in changes between like cases, with 67 of 67 the right way; mark met). The marks are our own, and were set beforehand.", "Barriers and binding energies weren't checked against measurements. In an early sample of these bilayers, the bridge's energy differs from the RPA's by 6% (40 cases, and 30% at worst) in r²SCAN+rVV10, and by 77% (40 cases, mostly above, and 124% at worst) in HSE06-D3(BJ). Neither the RPA nor HSE06-D3(BJ) has its own spacings, on which that energy depends steeply.", "The LDA has no long-range dispersion. Its binding energies in an early sample of bilayers differ from r²SCAN+rVV10's by 34% (144 cases, mostly below, and 50% at worst).", "In an early sample, Quantum ESPRESSO differs from VASP by 7% (47 cases, mostly below, and at worst −9.9 against +1.9 mV) in the step, and 11% (56 cases, mostly below, and 18% at worst) in the bridge's energy. Each such percentage is the sum of the differences' sizes over the sum of the values'. A later case can differ by more than the sample's worst.", "A Janus layer's own step differs between the codes through Quantum ESPRESSO's potentials, which were made for PBE. In one MoSSe layer its step is 11% under VASP's with PseudoDojo's and 5% over with SG15's, while harder potentials move VASP's by under 2%.", "Band edges and gaps weren't checked against measurements. These methods' gaps, HSE06's included, are usually under a free layer's quasiparticle gap."], "layers_from_the_bottom": [{"layer": "H-WSeTe (Se–W–Te from the bottom)", "structure": "trigonal prismatic (H)", "r²SCAN+rVV10": {"own_lattice_constant_A": 3.419, "strain_percent": 0.0, "size_of_its_own_step_V": 0.748}}, {"layer": "H-WSeTe (Te–W–Se from the bottom)", "structure": "trigonal prismatic (H)", "r²SCAN+rVV10": {"own_lattice_constant_A": 3.419, "strain_percent": 0.0, "size_of_its_own_step_V": 0.748}}], "symmetry": "The pair has a centre of inversion at every shift, so no stacking has a dipole, and it isn't a sliding ferroelectric.", "lattice_constant_A": {"r²SCAN+rVV10": 3.419, "rev-vdW-DF2": 3.414, "optB86b-vdW": 3.41, "LDA": 3.363}, "binding_energy_in_the_lower_hollow_meV_per_A2": {"r²SCAN+rVV10": 22.82, "LDA": 15.4}, "stackings": {"first hollow": {"sites": "AbA BaB", "spacing_A": {"r²SCAN+rVV10": 3.588, "rev-vdW-DF2": 3.452, "optB86b-vdW": 3.456, "LDA": 3.337}, "upward_force_left_on_the_upper_layer_eV_per_A_per_cell": {"HSE06-D3(BJ)": -0.223}, "shear_mode_of_rigid_layers_per_cm": {"r²SCAN+rVV10": 15.7, "optB86b-vdW": 17.5, "LDA": 20.1}, "breathing_mode_of_rigid_layers_per_cm": {"r²SCAN+rVV10": 23.3, "rev-vdW-DF2": 24.9, "optB86b-vdW": 24.6, "LDA": 26.0}, "gap_eV": {"r²SCAN+rVV10": 1.329, "rev-vdW-DF2": 1.131, "rev-vdW-DF2 with spin–orbit coupling": 0.96, "optB86b-vdW": 1.136, "LDA": 1.137, "HSE06": 1.627}, "valence_and_conduction_edges_against_the_vacuum_above_eV": {"r²SCAN+rVV10": [-5.458, -4.129], "rev-vdW-DF2": [-5.426, -4.295], "rev-vdW-DF2 with spin–orbit coupling": [-5.274, -4.314], "optB86b-vdW": [-5.375, -4.239], "LDA": [-5.467, -4.329], "HSE06": [-5.593, -3.966]}, "their_places": {"r²SCAN+rVV10": ["K, with 50% and 50% on the layers from the bottom", "0.58 of the way from Γ to K, with 50% and 50% on the layers from the bottom"], "rev-vdW-DF2 with spin–orbit coupling": ["K, with 50% and 50% on the layers from the bottom", "0.58 of the way from Γ to K, with 50% and 50% on the layers from the bottom"], "HSE06": ["K, with 50% and 50% on the layers from the bottom", "0.58 of the way from Γ to K, with 50% and 50% on the layers from the bottom"]}}, "second hollow": {"sites": "AbA CbC", "energy_over_the_first_hollow_meV_per_cell": {"r²SCAN+rVV10": 42.91, "LDA": 68.07, "HSE06-D3(BJ)": 90.64}, "spacing_A": {"r²SCAN+rVV10": 3.853, "rev-vdW-DF2": 3.757, "optB86b-vdW": 3.762, "LDA": 3.753}, "upward_force_left_on_the_upper_layer_eV_per_A_per_cell": {"HSE06-D3(BJ)": -0.179}, "shear_mode_of_rigid_layers_per_cm": {"r²SCAN+rVV10": 5.9, "optB86b-vdW": 5.9, "LDA": 4.0}, "breathing_mode_of_rigid_layers_per_cm": {"r²SCAN+rVV10": 20.5, "rev-vdW-DF2": 21.0, "optB86b-vdW": 20.9, "LDA": 18.7}, "gap_eV": {"r²SCAN+rVV10": 1.472, "rev-vdW-DF2": 1.285, "rev-vdW-DF2 with spin–orbit coupling": 1.02, "optB86b-vdW": 1.291, "LDA": 1.319, "HSE06": 1.789}, "valence_and_conduction_edges_against_the_vacuum_above_eV": {"r²SCAN+rVV10": [-5.525, -4.054], "rev-vdW-DF2": [-5.506, -4.221], "rev-vdW-DF2 with spin–orbit coupling": [-5.267, -4.247], "optB86b-vdW": [-5.455, -4.164], "LDA": [-5.567, -4.247], "HSE06": [-5.666, -3.877]}, "their_places": {"r²SCAN+rVV10": ["K, with 50% and 50% on the layers from the bottom", "0.58 of the way from Γ to K, with 50% and 50% on the layers from the bottom"], "rev-vdW-DF2 with spin–orbit coupling": ["K, with 50% and 50% on the layers from the bottom", "0.58 of the way from Γ to K, with 50% and 50% on the layers from the bottom"], "HSE06": ["K, with 50% and 50% on the layers from the bottom", "0.58 of the way from Γ to K, with 50% and 50% on the layers from the bottom"]}}, "bridge": {"sites": "midway between the hollows", "energy_over_the_first_hollow_meV_per_cell": {"r²SCAN+rVV10": 35.47, "LDA": 53.97, "HSE06-D3(BJ)": 78.28}, "spacing_A": {"r²SCAN+rVV10": 3.819, "LDA": 3.667}, "upward_force_left_on_the_upper_layer_eV_per_A_per_cell": {"HSE06-D3(BJ)": -0.186}}, "eclipsed": {"sites": "AbA AcA", "energy_over_the_first_hollow_meV_per_cell": {"r²SCAN+rVV10": 83.21, "LDA": 95.06, "HSE06-D3(BJ)": 187.29}, "spacing_A": {"r²SCAN+rVV10": 4.25, "rev-vdW-DF2": 4.139, "optB86b-vdW": 4.142, "LDA": 4.158}, "upward_force_left_on_the_upper_layer_eV_per_A_per_cell": {"HSE06-D3(BJ)": -0.152}}}, "sliding_between_the_hollows": {"methods_agree_on_the_lower_hollow": "yes", "barrier_from_the_lower_hollow_meV_per_cell": {"r²SCAN+rVV10": 43.55, "LDA": 68.26}, "barrier_from_the_lower_hollow_meV_per_A2": {"r²SCAN+rVV10": 4.301, "LDA": 6.971}, "barrier_from_the_higher_hollow_meV_per_cell": {"r²SCAN+rVV10": 0.63, "LDA": 0.19}, "largest_shear_stress_out_of_the_lower_hollow_MPa": {"r²SCAN+rVV10": 760.0, "LDA": 1234.0}}, "r²SCAN+rVV10_along_the_long_diagonal": {"shift_from_the_eclipsed_stacking_A": [0.0, 0.987, 1.974, 2.468, 2.961, 3.455, 3.948, 4.935], "energy_meV_per_cell": [83.21, 55.23, 0.0, 15.32, 35.47, 43.26, 42.91, 63.2], "spacing_A": [4.25, 3.983, 3.588, 3.68, 3.819, 3.864, 3.853, 4.044]}, "r²SCAN+rVV10_structure_in_the_first_hollow": {"cell_A": [[2.9611, -1.7096, 0.0], [2.9611, 1.7096, 0.0], [0.0, 0.0, 25.0]], "fractional_positions": {"Se": "0.0000 0.0000 0.2893; 0.3333 0.3333 0.7107", "W": "0.3333 0.3333 0.3539; 0.0000 0.0000 0.6461", "Te": "0.0000 0.0000 0.4282; 0.3333 0.3333 0.5718"}}, "run_times": ["r²SCAN+rVV10 relaxation in VASP, 6 runs (3 to 6 atoms): 89 to 319 s each on 8 vCPUs (AMD EPYC).", "r²SCAN+rVV10 relaxation in VASP, 6 runs (6 atoms): 332 to 684 s each on 16 vCPUs (AMD EPYC).", "r²SCAN+rVV10 single point and bands in VASP, 2 runs (6 atoms): 115 to 118 s each on 16 vCPUs (AMD EPYC).", "r²SCAN+rVV10 single points in VASP, 2 runs (6 atoms): 430 to 463 s each on 8 vCPUs (AMD EPYC).", "rev-vdW-DF2 relaxation in VASP, 10 runs (3 to 6 atoms): 32 to 220 s each on 8 vCPUs (AMD EPYC, Intel Xeon).", "rev-vdW-DF2 single point and bands in VASP, 2 runs (6 atoms): 100 to 103 s each on 8 vCPUs (Intel Xeon).", "rev-vdW-DF2 single point and bands with spin–orbit coupling in VASP, 2 runs (6 atoms): 215 to 240 s each on 16 vCPUs (AMD EPYC, Intel Xeon).", "rev-vdW-DF2 single points in VASP, 2 runs (6 atoms): 239 to 265 s each on 8 vCPUs (Intel Xeon).", "optB86b-vdW relaxation in VASP, 10 runs (3 to 6 atoms): 41 to 256 s each on 8 vCPUs (AMD EPYC, Intel Xeon).", "optB86b-vdW single point and bands in VASP, 2 runs (6 atoms): 102 to 118 s each on 8 vCPUs (AMD EPYC).", "optB86b-vdW single points in VASP, 2 runs (6 atoms): 217 to 243 s each on 8 vCPUs (AMD EPYC, Intel Xeon).", "LDA relaxation in VASP, 10 runs (3 to 6 atoms): 25 to 210 s each on 8 vCPUs (AMD EPYC, Intel Xeon).", "LDA single point and bands in VASP, 2 runs (6 atoms): 76 to 215 s each on 8 vCPUs (AMD EPYC, Intel Xeon).", "LDA single points in VASP, 2 runs (6 atoms): 186 to 206 s each on 8 vCPUs (AMD EPYC).", "HSE06-D3(BJ) single point in VASP, 4 runs (6 atoms): 350 to 1,118 s each on 32 vCPUs (AMD EPYC, Intel Xeon).", "r²SCAN+rVV10 single points with spin in VASP, 2 runs (6 atoms): 423 to 487 s each on 8 vCPUs (AMD EPYC, Intel Xeon).", "r²SCAN+rVV10 single points of the layers, together and alone, in VASP, 2 runs (6 atoms): 201 to 213 s each on 8 vCPUs (AMD EPYC)."]}